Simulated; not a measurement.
{"material": "PtSSe (S–Pt–Se from the bottom) on SnS₂, antiparallel", "series": ["One layer on SnS₂, antiparallel, on a common lattice: the upper layer changes", "PtSSe (S–Pt–Se from the bottom) on one layer, antiparallel, on a common lattice: the lower layer changes"], "method": "Plane-wave PAW DFT in VASP, with static nuclei and a dipole correction, for a free-standing stack. It's relaxed in r²SCAN+rVV10 at 400 eV and 12×12 k-points, and again in each of rev-vdW-DF2, optB86b-vdW and LDA, on that method's own lattice. The layers are strained to one lattice, at which their tensions cancel, so there is no moiré. HSE06-D3(BJ) gives single points on the r²SCAN+rVV10 structures, at 350 eV and 9×9 k-points. Levels are generalised Kohn–Sham ones, on the mesh and the lines of symmetry, or for HSE06 on its mesh and at the main method's edges and valleys. Spin–orbit coupling is left out unless it's named, and starts with spin were tried in r²SCAN+rVV10. Each layer's type of structure is assumed, and it may never have been made in that form. The whole upper layer is shifted along the cell's long diagonal, and at each shift only its mean place in the plane is held. Each stacking keeps its symmetry, which in the hollows is threefold. Barriers and stresses are read from a Fourier series through those energies and slopes. Real bilayers switch by moving their walls, so the barrier gives no coercive field. The FFT grids are set by hand, so that compared runs share them, and VASP warns wherever one is under its accurate size.", "definitions": "In the eclipsed stacking the facing anions lie over each other, and the hollow ones are a third and two thirds of the cell's long diagonal from it. A stacking's letters are its planes' sites from the bottom, with capitals for the anions and a space between layers. Two layers are parallel if the sites run the same way from the first plane of each to its second. The binding energy is against the layers alone on the same lattice, per area of one interface, and a spacing is between the facing planes of atoms. The potential's step is the electrostatic potential in the vacuum above less that below, and so is positive where the dipole points up. An electron's vacuum level is that much higher below than above. The polarisation is the dipole per area, which is ε₀ times the step. The moved electrons are those that cross the middle of a gap as the layers are put together.", "known_errors": ["Against measurements, r²SCAN+rVV10's mean absolute error, as a share of their mean, is 16% for the steps of BN's and four dichalcogenides' parallel stacks of 2 to 6 layers (chiefly Wang et al., arXiv:2108.07659, and Cao et al., arXiv:2407.20303; 14 values, mostly too low; 18% in changes between like cases, with 13 of 16 the right way; mark met); 2.8% for a BN bilayer's steps up to 1.7 GPa (arXiv:2609.30491; 5 values, mostly too high; 13% in changes between like cases, with 10 of 10 the right way; mark met); 6% for the splittings at K between the layers of WSe₂ (2 values; 36% in changes between like cases, with 1 of 1 the right way; mark met); 7% for bilayers' shear modes (10 values, mostly too low; 29% in changes between like cases, with 4 of 4 the right way; mark met); 6% for their breathing modes (7 values, mostly too low; 48% in changes between like cases, with 5 of 5 the right way; mark met); 51% for a shear wall's width in WS₂ (Weston et al., arXiv:1911.12664, who don't define it; 1 value, too high; mark missed); 0.3% for hexagonal layers' lattice constants, against their bulk crystals' (11 values, mostly too high; 2.2% in changes between like cases, with 53 of 53 the right way; mark met); 1.6% for the distances between layers' middles, against their bulk crystals' (13 values, mostly too high; 3.4% in changes between like cases, with 67 of 67 the right way; mark met). The marks are our own, and were set beforehand.", "Barriers and binding energies weren't checked against measurements. In an early sample of these bilayers, the bridge's energy differs from the RPA's by 6% (40 cases, and 30% at worst) in r²SCAN+rVV10, and by 77% (40 cases, mostly above, and 124% at worst) in HSE06-D3(BJ). Neither the RPA nor HSE06-D3(BJ) has its own spacings, on which that energy depends steeply.", "The LDA has no long-range dispersion. Its binding energies in an early sample of bilayers differ from r²SCAN+rVV10's by 34% (144 cases, mostly below, and 50% at worst).", "In an early sample, Quantum ESPRESSO differs from VASP by 7% (47 cases, mostly below, and at worst −9.9 against +1.9 mV) in the step, and 11% (56 cases, mostly below, and 18% at worst) in the bridge's energy. Each such percentage is the sum of the differences' sizes over the sum of the values'. A later case can differ by more than the sample's worst.", "A Janus layer's own step differs between the codes through Quantum ESPRESSO's potentials, which were made for PBE. In one MoSSe layer its step is 11% under VASP's with PseudoDojo's and 5% over with SG15's, while harder potentials move VASP's by under 2%.", "Band edges and gaps weren't checked against measurements. These methods' gaps, HSE06's included, are usually under a free layer's quasiparticle gap."], "layers_from_the_bottom": [{"layer": "SnS₂", "structure": "octahedral (T)", "r²SCAN+rVV10": {"own_lattice_constant_A": 3.655, "strain_percent": -0.69, "size_of_its_own_step_V": 0.0}}, {"layer": "PtSSe (S–Pt–Se from the bottom)", "structure": "octahedral (T)", "r²SCAN+rVV10": {"own_lattice_constant_A": 3.607, "strain_percent": 0.65, "size_of_its_own_step_V": 0.736}}], "symmetry": "The two hollow stackings aren't related by symmetry, so they can differ in energy, and their dipoles needn't be opposite.", "lattice_constant_A": {"r²SCAN+rVV10": 3.63, "rev-vdW-DF2": 3.651, "optB86b-vdW": 3.646, "LDA": 3.607}, "binding_energy_in_the_lower_hollow_meV_per_A2": {"r²SCAN+rVV10": 17.28, "LDA": 12.79}, "stackings": {"first hollow": {"sites": "AbC AcB", "spacing_A": {"r²SCAN+rVV10": 3.008, "rev-vdW-DF2": 2.902, "optB86b-vdW": 2.912, "LDA": 2.764}, "potential's_step_mV": {"r²SCAN+rVV10": 690.0, "rev-vdW-DF2": 697.9, "optB86b-vdW": 702.4, "LDA": 683.9, "HSE06-D3(BJ)": 743.2}, "upward_force_left_on_the_upper_layer_eV_per_A_per_cell": {"HSE06-D3(BJ)": -0.101}, "electrons_moved_up_1e12_per_cm2": {"r²SCAN+rVV10": [0.59]}, "shear_mode_of_rigid_layers_per_cm": {"r²SCAN+rVV10": 16.8, "rev-vdW-DF2": 16.8, "optB86b-vdW": 16.8, "LDA": 17.9}, "breathing_mode_of_rigid_layers_per_cm": {"r²SCAN+rVV10": 30.6, "rev-vdW-DF2": 31.2, "optB86b-vdW": 31.0, "LDA": 33.3}, "gap_eV": {"r²SCAN+rVV10": 1.288, "rev-vdW-DF2": 0.879, "rev-vdW-DF2 with spin–orbit coupling": 0.789, "optB86b-vdW": 0.904, "LDA": 0.826, "HSE06": 1.841}, "valence_and_conduction_edges_against_the_vacuum_above_eV": {"r²SCAN+rVV10": [-5.72, -4.432], "rev-vdW-DF2": [-5.592, -4.713], "rev-vdW-DF2 with spin–orbit coupling": [-5.494, -4.705], "optB86b-vdW": [-5.551, -4.647], "LDA": [-5.506, -4.681], "HSE06": [-6.0, -4.159]}, "their_places": {"r²SCAN+rVV10": ["0.31 of the way from Γ to K, with 13% and 87% on the layers from the bottom", "M, with 95% and 5% on the layers from the bottom"], "rev-vdW-DF2 with spin–orbit coupling": ["0.34 of the way from Γ to K, with 13% and 87% on the layers from the bottom", "M, with 94% and 6% on the layers from the bottom"], "HSE06": ["0.31 of the way from Γ to K, with 14% and 86% on the layers from the bottom", "M, with 96% and 4% on the layers from the bottom"]}}, "second hollow": {"sites": "AbC BaC", "energy_over_the_first_hollow_meV_per_cell": {"r²SCAN+rVV10": -0.76, "optB86b-vdW": -5.06, "LDA": -10.47, "HSE06-D3(BJ)": -8.38}, "spacing_A": {"r²SCAN+rVV10": 2.954, "rev-vdW-DF2": 2.801, "optB86b-vdW": 2.818, "LDA": 2.598}, "potential's_step_mV": {"r²SCAN+rVV10": 529.7, "rev-vdW-DF2": 485.4, "optB86b-vdW": 498.7, "LDA": 385.9, "HSE06-D3(BJ)": 608.9}, "upward_force_left_on_the_upper_layer_eV_per_A_per_cell": {"HSE06-D3(BJ)": -0.105}, "electrons_moved_up_1e12_per_cm2": {"r²SCAN+rVV10": [5.61]}, "shear_mode_of_rigid_layers_per_cm": {"r²SCAN+rVV10": 18.5, "rev-vdW-DF2": 20.4, "optB86b-vdW": 20.1, "LDA": 24.6}, "breathing_mode_of_rigid_layers_per_cm": {"r²SCAN+rVV10": 28.6, "rev-vdW-DF2": 29.4, "optB86b-vdW": 29.1, "LDA": 31.9}, "gap_eV": {"r²SCAN+rVV10": 1.083, "rev-vdW-DF2": 0.604, "rev-vdW-DF2 with spin–orbit coupling": 0.514, "optB86b-vdW": 0.642, "LDA": 0.428, "HSE06": 1.662}, "valence_and_conduction_edges_against_the_vacuum_above_eV": {"r²SCAN+rVV10": [-5.718, -4.635], "rev-vdW-DF2": [-5.581, -4.977], "rev-vdW-DF2 with spin–orbit coupling": [-5.482, -4.968], "optB86b-vdW": [-5.541, -4.9], "LDA": [-5.475, -5.048], "HSE06": [-5.993, -4.331]}, "their_places": {"r²SCAN+rVV10": ["0.31 of the way from Γ to K, with 12% and 88% on the layers from the bottom", "M, with 97% and 3% on the layers from the bottom"], "rev-vdW-DF2 with spin–orbit coupling": ["0.34 of the way from Γ to K, with 13% and 87% on the layers from the bottom", "M, with 97% and 3% on the layers from the bottom"], "HSE06": ["0.31 of the way from Γ to K, with 13% and 87% on the layers from the bottom", "M, with 97% and 3% on the layers from the bottom"]}}, "bridge": {"sites": "midway between the hollows", "energy_over_the_first_hollow_meV_per_cell": {"r²SCAN+rVV10": 17.4, "LDA": 17.61, "HSE06-D3(BJ)": 24.12}, "spacing_A": {"r²SCAN+rVV10": 3.11, "LDA": 2.845}, "potential's_step_mV": {"r²SCAN+rVV10": 625.5, "LDA": 571.7, "HSE06-D3(BJ)": 690.0}, "upward_force_left_on_the_upper_layer_eV_per_A_per_cell": {"HSE06-D3(BJ)": -0.096}}, "eclipsed": {"sites": "AbC CbA", "energy_over_the_first_hollow_meV_per_cell": {"r²SCAN+rVV10": 80.37, "optB86b-vdW": 84.47, "LDA": 79.3, "HSE06-D3(BJ)": 127.35}, "spacing_A": {"r²SCAN+rVV10": 3.699, "rev-vdW-DF2": 3.582, "optB86b-vdW": 3.583, "LDA": 3.528}, "potential's_step_mV": {"r²SCAN+rVV10": 673.1, "rev-vdW-DF2": 652.2, "optB86b-vdW": 658.6, "LDA": 624.3, "HSE06-D3(BJ)": 730.7}, "upward_force_left_on_the_upper_layer_eV_per_A_per_cell": {"HSE06-D3(BJ)": -0.079}}}, "sliding_between_the_hollows": {"change_in_the_step_from_the_first_to_the_second_mV": {"r²SCAN+rVV10": -160.3, "rev-vdW-DF2": -212.5, "optB86b-vdW": -203.8, "LDA": -298.0, "HSE06-D3(BJ)": -134.3}, "half_the_change_in_polarisation_pC_per_m": {"r²SCAN+rVV10": 0.709, "rev-vdW-DF2": 0.941, "optB86b-vdW": 0.902, "LDA": 1.319, "HSE06-D3(BJ)": 0.594}, "methods_agree_on_that_change's_sign": "yes", "methods_agree_on_the_lower_hollow": "yes", "barrier_from_the_lower_hollow_meV_per_cell": {"r²SCAN+rVV10": 18.19, "LDA": 28.1}, "barrier_from_the_lower_hollow_meV_per_A2": {"r²SCAN+rVV10": 1.594, "LDA": 2.493}, "barrier_from_the_higher_hollow_meV_per_cell": {"r²SCAN+rVV10": 17.43, "LDA": 17.63}, "largest_shear_stress_out_of_the_lower_hollow_MPa": {"r²SCAN+rVV10": 403.0, "optB86b-vdW": 469.0, "LDA": 653.0}}, "r²SCAN+rVV10_along_the_long_diagonal": {"shift_from_the_eclipsed_stacking_A": [0.0, 1.048, 2.096, 2.62, 3.143, 3.667, 4.191, 5.239], "energy_meV_per_cell": [80.37, 51.59, 0.0, 9.5, 17.4, 10.28, -0.76, 52.77], "spacing_A": [3.699, 3.405, 3.008, 3.068, 3.11, 3.043, 2.954, 3.41], "potential's_step_mV": [673.1, 662.8, 690.0, 670.4, 625.5, 568.2, 529.7, 638.1]}, "r²SCAN+rVV10_structure_in_the_second_hollow": {"cell_A": [[3.1435, -1.8149, 0.0], [3.1435, 1.8149, 0.0], [0.0, 0.0, 23.0]], "fractional_positions": {"S": "0.0000 0.0000 0.3162; 0.6667 0.6667 0.4446; 0.3333 0.3333 0.5730", "Sn": "0.3333 0.3333 0.3804", "Pt": "0.0000 0.0000 0.6255", "Se": "0.6667 0.6667 0.6838"}}, "run_times": ["r²SCAN+rVV10 relaxation in VASP, 15 runs (3 to 6 atoms): 53 to 469 s each on 8 vCPUs (AMD EPYC, Intel Xeon).", "r²SCAN+rVV10 relaxation in VASP, 6 runs (6 atoms): 304 to 482 s each on 16 vCPUs (AMD EPYC).", "r²SCAN+rVV10 single point and bands in VASP, 2 runs (6 atoms): 108 to 143 s each on 16 vCPUs (AMD EPYC).", "r²SCAN+rVV10 single points in VASP, 2 runs (6 atoms): 537 to 541 s each on 8 vCPUs (AMD EPYC).", "rev-vdW-DF2 relaxation in VASP, 18 runs (3 to 6 atoms): 47 to 292 s each on 8 vCPUs (AMD EPYC, Intel Xeon).", "rev-vdW-DF2 single point and bands in VASP, 2 runs (6 atoms): 173 to 225 s each on 8 vCPUs (AMD EPYC, Intel Xeon).", "rev-vdW-DF2 single point and bands with spin–orbit coupling in VASP, 2 runs (6 atoms): 635 to 725 s each on 16 vCPUs (AMD EPYC).", "rev-vdW-DF2 single points in VASP, 2 runs (6 atoms): 198 to 229 s each on 8 vCPUs (AMD EPYC, Intel Xeon).", "optB86b-vdW relaxation in VASP, 18 runs (3 to 6 atoms): 34 to 301 s each on 8 vCPUs (AMD EPYC, Intel Xeon).", "optB86b-vdW single point and bands in VASP, 2 runs (6 atoms): 79 to 122 s each on 8 vCPUs (AMD EPYC).", "optB86b-vdW single points in VASP, 2 runs (6 atoms): 149 to 160 s each on 8 vCPUs (AMD EPYC).", "LDA relaxation in VASP, 18 runs (3 to 6 atoms): 21 to 255 s each on 8 vCPUs (AMD EPYC, Intel Xeon).", "LDA single point and bands in VASP, 2 runs (6 atoms): 104 to 110 s each on 8 vCPUs (AMD EPYC).", "LDA single points in VASP, 2 runs (6 atoms): 210 to 254 s each on 8 vCPUs (AMD EPYC).", "HSE06-D3(BJ) single point in VASP, 4 runs (6 atoms): 683 to 1,177 s each on 32 vCPUs (AMD EPYC, Intel Xeon).", "r²SCAN+rVV10 single points with spin in VASP, 2 runs (6 atoms): 280 to 343 s each on 8 vCPUs (AMD EPYC).", "r²SCAN+rVV10 single points of the layers, together and alone, in VASP, 2 runs (6 atoms): 219 to 260 s each on 8 vCPUs (AMD EPYC)."]}